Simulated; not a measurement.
{"material": "A free film of layered hexagonal (P6₃/mmc) ZnO with (0001) faces, 4 layers of cations thick, at its crystal's own lattice, bare", "series": ["A free film of layered hexagonal (P6₃/mmc) ZnO with (0001) faces, at its crystal's own lattice, bare. What changes is the thickness.", "A free film of a compound in the phase layered hexagonal (P6₃/mmc) with (0001) faces, 4 layers of cations thick, at its crystal's own lattice, bare. What changes is the compound."], "method": "Plane-wave PAW DFT in VASP 6.6.1, with static nuclei and a 600 eV cutoff, on a neutral periodic film of Zn4O4 with 14 Å of vacuum and a dipole correction. It was cut from the crystal's r²SCAN+rVV10 structure (indexed on a cell of 3.418, 3.418 and 4.447 Å at 90.0°, 90.0° and 120.0°), with a face of 3.418 × 3.418 Å at 60.0°. Energies are on a 3×6 k-mesh that is shifted off Γ. Levels are on a 6×6 one with Γ, which can miss a band's edge, and so are HSE06's energies, as differences from r²SCAN+rVV10's. One-shot HSE06 is HSE06's energy and levels on r²SCAN+rVV10's orbitals, without self-consistency. There is no vibrational energy, substrate or electrode. The learned potential PET-MAD, with an electrostatic term of ours, relaxed 119 arrangements of a face on 1 cut between the layers of cations, with the inside held, and then 10 whole films. With its steps, r²SCAN+rVV10 relaxed 1 structure. No larger cell was searched, and no other phase unless the film fell into it. Every atom was free, with no symmetry. The other functionals' values are single points on that structure and on its crystal's. By our own marks, a film keeps its phase if at most a twentieth of its middle layers' bonds break, as few are new, and as vectors they lie within 0.28 Å of the crystal's on average. A bond that moves by over 1.2 Å counts as broken.", "known_errors": ["r²SCAN+rVV10's bare surface energies, as means over Wulff shapes, against 17 measured on oxides, nearly all by calorimetry on powders: 28% off on average (our mark is 25%), and 7 are too large in size; the changes between them are 79% off (mark 50%), and 37 of 49 go the right way. This missed our marks. The measurements disagree too: monoclinic ZrO2 has 3.45 J/m² by its heat of solution (Radha et al., 2009), and 1.93 by that of adsorbing water (Drazin and Castro, 2015).", "r²SCAN+rVV10's shifts of the outer atoms, against 18 from diffraction on TiO2, Al2O3, MgO and ZnO: 64% off on average (our mark is 40%), and 12 are too large in size; 16 of 18 have the right sign. This missed our marks.", "The crystals' ionisation energies in HSE06, one-shot or self-consistent, against 9 from photoemission on oxides and GaN: 7% off on average (our mark is 10%), and 3 are too large in size; the changes between them are 71% off (mark 50%), and 24 of 27 go the right way. This missed our marks.", "A search with twice the effort, from another seed, found a lower form, by over 0.02 J/m², in 0 of 40 bare films that keep their phase. The largest gain was 0.00 J/m², or 0% of their mean surface energy.", "The records give the forms so found, but a film with no such start may have missed as much.", "In PBEsol, Quantum ESPRESSO's energies for each area differ from VASP's by 1.1% on average, in 82 of our bare films.", "On average over the 27 of our bare ZnO films that had both, one-shot HSE06 differs from self-consistent HSE06 by 0.4% in the energy for each area, +0.32 eV (+5.0%) in the ionisation energy and +0.09 eV (+3.4%) in the gap."], "thickness_at_the_crystal's_density_nm": 0.89, "r²SCAN+rVV10_phase": "Of the 10 bonds that its middle has as cut, it has broken 0, and it has made 0 new. As vectors they lie 0.02 Å from the crystal's. The coordination there is 4.4. So it keeps its phase.", "energies": {"about": "The film's energy over that of its crystal, for the area of its two faces, so it's their mean.", "surface_energy_J_per_m2": {"r²SCAN+rVV10": 0.736, "r²SCAN": 0.54, "PBEsol": 0.468, "LDA": 0.656, "one-shot HSE06": 0.377, "HSE06": 0.376, "spread_as_percent_of_the_main_value": 49}, "the_compound's_usual_phase": "wurtzite (P6₃mc)", "the_film's_energy_over_that_phase's_crystal_meV_per_cation": {"r²SCAN+rVV10": 339.1, "r²SCAN": 288.7, "PBEsol": 270.3, "LDA": 330.7, "one-shot HSE06": 249.1, "HSE06": 250.9}, "its_own_crystal's_part_of_that_meV_per_cation": {"r²SCAN+rVV10": 106.9, "r²SCAN": 118.4, "PBEsol": 122.7, "LDA": 123.7, "one-shot HSE06": 130.2, "HSE06": 132.1}}, "r²SCAN+rVV10_stress": {"about": "The film's stress beyond its crystal's, as the mean of its two faces. It's positive where a face would shrink, and x is along the cell's first axis.", "surface_stress_N_per_m": {"xx": 2.93, "yy": 2.93, "xy": -0.01}}, "levels_eV": {"the_top's_vacuum_over_the_bottom's": {"r²SCAN+rVV10": 0.0, "r²SCAN": 0.0, "PBEsol": 0.0, "LDA": 0.0, "HSE06": 0.0}, "about_the_edges": "Against the vacuum beside each face. The film's own edges are its last filled and first empty levels, wherever in the film they lie. The crystal's edges are those of the bulk, placed by the mean potential at the middle layers' cations, so they leave out surface states and confinement.", "the_film's_own_edges": {"r²SCAN+rVV10": {"top": {"ionisation_energy": 5.78, "electron_affinity": 4.09}, "bottom": {"ionisation_energy": 5.78, "electron_affinity": 4.09}, "gap": 1.69}, "one-shot HSE06": {"top": {"ionisation_energy": 6.82, "electron_affinity": 3.78}, "bottom": {"ionisation_energy": 6.82, "electron_affinity": 3.78}, "gap": 3.05}, "HSE06": {"top": {"ionisation_energy": 6.49, "electron_affinity": 3.52}, "bottom": {"ionisation_energy": 6.49, "electron_affinity": 3.52}, "gap": 2.97}}, "the_crystal's_edges": {"r²SCAN+rVV10": {"top": {"ionisation_energy": 5.71, "electron_affinity": 4.29}, "bottom": {"ionisation_energy": 5.71, "electron_affinity": 4.29}, "gap": 1.41}, "one-shot HSE06": {"top": {"ionisation_energy": 6.7, "electron_affinity": 3.97}, "bottom": {"ionisation_energy": 6.7, "electron_affinity": 3.97}, "gap": 2.74}, "HSE06": {"top": {"ionisation_energy": 6.39, "electron_affinity": 3.69}, "bottom": {"ionisation_energy": 6.39, "electron_affinity": 3.69}, "gap": 2.7}}}, "r²SCAN+rVV10_structure": {"about": "Coordinations are Hoppe's effective ones, with their weighted bond lengths. An anion's charge is Bader's, with its hydrogens'. A face's anions are those down to 1.2 Å under its outer layer of cations.", "space_group_within_0.05_A": "P-3m1", "its_cut_leaves_two_like_faces": true, "the_crystal": {"coordination": 4.4, "bond_A": 2.027, "bader_charge_e": 1.29, "anions": ["2 O on 5 cations at 2.07 Å, -1.29 e"]}, "layers_of_cations_from_the_top": {"coordination": [3.7, 4.4, 4.4, 3.7], "bond_A": [2.002, 2.027, 2.027, 2.002], "bader_charge_e": [1.27, 1.29, 1.29, 1.27]}, "spacings_between_them_A": [2.174, 2.249, 2.174], "their_changes_from_the_crystal's_percent": [-2.2, 1.2, -2.2], "each_face's_anions_and_any_foreign_ones_inside": {"top": ["1 O on 4 cations at 2.04 Å, -1.26 e"], "bottom": ["1 O on 4 cations at 2.04 Å, -1.26 e"]}, "cell_A": [[3.418, 0.0, 0.0], [1.709, 2.96, 0.0], [0.0, 0.0, 20.7]], "fractional_positions": {"O": "0.3299 0.3431 0.6620; 0.6639 0.6764 0.5535; 0.3305 0.3433 0.4466; 0.6639 0.6770 0.3380", "Zn": "0.6630 0.6765 0.6594; 0.3306 0.3431 0.5543; 0.6637 0.6766 0.4457; 0.3306 0.3437 0.3406"}}, "run_times": ["a crystal's r²SCAN+rVV10 relaxation in VASP, with steps from PET-MAD, 2 runs (4 atoms): 283 to 322 s each on 8 vCPUs (AMD EPYC).", "a search of the faces with the learned potential PET-MAD, 2 runs (8 atoms): 48 to 56 s each on 16 vCPUs (AMD EPYC).", "a film's r²SCAN+rVV10 relaxation in VASP, with steps from PET-MAD (8 atoms): 246 s on 8 vCPUs (AMD EPYC).", "a film's single points in VASP, in r²SCAN+rVV10, r²SCAN, PBEsol and the LDA, with Bader's charges by critic2 (8 atoms): 308 s on 8 vCPUs (Intel Xeon).", "a film's one-shot HSE06 single point in VASP, after one in r²SCAN+rVV10 (8 atoms): 311 s on 8 vCPUs (AMD EPYC).", "a film's HSE06 single point in VASP, after one in r²SCAN+rVV10 (8 atoms): 1,560 s on 16 vCPUs (Intel Xeon).", "a crystal's single points in VASP, in r²SCAN+rVV10, r²SCAN, PBEsol and the LDA, with Bader's charges by critic2, 3 runs (4 atoms): 138 to 258 s each on 8 vCPUs (AMD EPYC, Intel Xeon).", "a crystal's one-shot HSE06 single point in VASP, after one in r²SCAN+rVV10, 3 runs (4 atoms): 210 to 370 s each on 8 vCPUs (AMD EPYC, Intel Xeon).", "a crystal's HSE06 single point in VASP, after one in r²SCAN+rVV10, 3 runs (4 atoms): 1,838 to 2,383 s each on 32 vCPUs (AMD EPYC, Intel Xeon)."]}